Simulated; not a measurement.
{"formula": "SrCuInS3", "space_group": "P2_1/m", "property": "point defect", "of": {"defect": "Sn on In's site"}, "method": {"name": "HSE06 supercell at one k-point, with the atoms held where r²SCAN left them after a search in PBEsol, and corrected for its size", "program": "VASP 6.6.1, with our DFT code for the band gap and the permittivities, and pydefect 0.10.1 for the correction"}, "notes": ["Charges from +1 to −1 were calculated, in a supercell of 48 atoms whose images lie 10.2 Å apart. There, at one mean-value k-point, away from Γ, VASP relaxed eleven defect structures with PBEsol, and then, with r²SCAN, the best at each charge that the defect held. A relaxation stops, often at its first step in the second functional, once it is predicted to gain under 4 meV more in the first or 8 meV in the second, and that gain is counted. One that runs out of steps may have up to 50 meV left. The size correction (after Kumagai and Oba) uses a static permittivity of 12 to 21 by axis.", "Only the nearest neighbours are listed, so longer bonds may be left out.", "The remaining notes are on the crystal's structure and ground state.", "r²SCAN puts Cu's and Ag's filled d levels too high, so such a compound's gap is typically 0.6 to 1.1 eV too narrow, and can close."], "values": {"host_band_gap_eV": 1.67, "stable_charges": [1, -1], "further_charges_may_be_stable": true, "transition_levels": [{"charges": "+1/-1", "above_valence_band_eV": 0.78, "below_conduction_band_eV": 0.88}]}, "structure": {"cell": {"a": 8.117, "b": 3.914, "c": 8.478, "beta": 104.28}, "sites": [["Sr", "2e", 0.1881, 0.25, 0.2435], ["Cu", "2e", 0.0696, 0.25, 0.5795], ["In", "2e", 0.667, 0.25, 0.1561], ["S", "2e", 0.1117, 0.25, 0.8631], ["S", "2e", 0.56, 0.25, 0.8422], ["S", "2e", 0.7754, 0.25, 0.4702]], "relaxed_in": "r²SCAN", "starting_structure": "a calculated one from the Open Quantum Materials Database"}, "ground_state": {"method": "r²SCAN", "program": "our DFT code", "energy_above_hull_meV_per_atom": 48, "magnetic_order": "none"}, "notes_on_the_results": {"notes": ["VASP then ran HSE06 on three of the defect's structures and on the perfect cell, with the atoms held. Those are the states that were stable in r²SCAN or might become so, and the hybrid hasn't tested any other charge. The valence-band top is the perfect cell's highest level, moved by r²SCAN's step from its k-point to the true top, and the gap of 1.7 eV is HSE06's by our DFT code.", "As the Fermi level rises through the gap, the defect's charge goes from +1 to −1. (+1/−1) lies 0.78 eV above the valence-band top and 0.88 eV below the conduction-band bottom. It takes more than one electron at once, but there the charge 0 lies 0.04 eV higher, so near that a negative U isn't shown.", "Counting from the valence-band top, the study from r²SCAN's energies, in the same gap, has (+1/0) at 0.86 eV; (0/−1) at 0.87 eV.", "At a charge of +1, it has 6 S at 2.55 to 2.65 Å, where In had 6 S at 2.59 to 2.69 Å. At a charge of −1, it has 6 S at 2.80 to 2.87 Å and 2 Cu at 3.21 Å, where In had 6 S at 2.59 to 2.69 Å and 2 Cu at 3.33 Å."], "on_the_method": {"known_error": "Twenty donors' levels were 0.13 eV from measured ones on average, but the eight deeper than 0.1 eV were 0.3 off and the worst 1.2."}}, "run_times": {"this_property": ["Our DFT code, r²SCAN single point (12 atoms, 36 k-points): 11 s on 4 vCPUs (Intel Xeon).", "Our DFT code, HSE06 single point with band energies (12 atoms, 70 k-points, bands at 1 k-point): 97 s on 16 vCPUs (AMD EPYC).", "Our DFT code, r²SCAN single point with band energies (12 atoms, 72 k-points, bands at 4 k-points): 20 s on 4 vCPUs (Intel Xeon).", "Our DFT code, r²SCAN DFPT Γ-point phonons, permittivity and Born charges with their ground state (12 atoms, 80 k-points, further k-points of its own for the field's response): 91 s on 16 vCPUs (Intel Xeon).", "pydefect, finite-size charge corrections, 12 runs: 2 s each on 4 vCPUs (Intel Xeon), summing to 24 s.", "Its runs, timed or not, include those on the perfect crystal, and the semilocal search for the defect's structures."]}}